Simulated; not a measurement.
{"formula": "Zr2Fe3Ge", "space_group": "P6_3/mmc", "property": "electric field gradients and quadrupole couplings", "method": {"name": "r²SCAN", "program": "dft", "known_error": "In our tests on 74 crystals, none a known magnet or with a U, 83 quadrupole couplings lay typically 10% from the measured ones, but small ones can be far off, and in four salts with nearly degenerate d orbitals Fe's Mössbauer splittings were mostly 1.6 to 3 times too large."}, "notes": ["The gradients are for atoms at rest. Vzz is the tensor's principal value of largest size. A coupling is the size of eQVzz/h, for the isotope's tabulated quadrupole moment Q (Stone, IAEA, INDC(NDS)-0833, 2021).", "The gradients are those of the magnetic state, whose order, uneven filling of the orbitals or slight distortion can give a site a gradient or an asymmetry that the structure's symmetry forbids. Where it makes a site's atoms differ, the largest is given. An NQR line leaves out the hyperfine field of that order, which would split it.", "The remaining notes are on the crystal's structure and ground state.", "r²SCAN puts the magnetic metals Cr, Fe and Co too low in energy beside many of their compounds, so one that has been made can seem unstable, most of all where that element is among its competing phases.", "r²SCAN can give a metal moments that are too large, or that the real one lacks, and can choose the wrong order."], "caution": "Some of these results are doubtful; see the notes after them.", "structure": {"cell": {"a": 5.016, "c": 8.313}, "sites": [["Zr", "4f", "1/3", "2/3", 0.0646], ["Fe", "6h", 0.8286, 0.6572, 0.25], ["Ge", "2a", 0, 0, 0]], "relaxed_in": "r²SCAN", "starting_structure": "a calculated one from the Materials Project"}, "values": {"sites": {"Zr": {"Vzz_1e21_V_per_m2": -2.68, "asymmetry": 0.0, "isotope": "91Zr", "quadrupole_coupling_size_MHz": 11.4, "highest_NQR_line_MHz": 3.42}, "Fe": {"Vzz_1e21_V_per_m2": -4.18, "asymmetry": 0.45}, "Ge": {"Vzz_1e21_V_per_m2": -1.75, "asymmetry": 0.0, "Vzz_axis": "along c", "isotope": "73Ge", "quadrupole_coupling_size_MHz": 8.31, "highest_NQR_line_MHz": 1.39}}}, "ground_state": {"method": "r²SCAN", "program": "dft", "energy_above_hull_meV_per_atom": 40, "magnetic_order": "ferrimagnetic"}, "notes_on_the_results": {"notes": ["By Löwdin's projections, Ge's p orbital along the axis of Vzz holds 1.18 electrons, and the two across it 1.13 each on average. These counts move charge from anions to cations, so they compare only between sites with like neighbours, and to about 0.03 electron. So small an imbalance says little about the gradient.", "At Zr and Fe, a coarser mesh of k-points may change the gradient by up to a quarter, or by 0.04 × 10²¹ V/m² where it is small."]}, "run_times": {"this_property": ["r²SCAN single point with electric field gradients, 2 runs (12 atoms, spin-polarised): 26 s (1,352 k-points) and 28 s (600 k-points) on 16 vCPUs.", "r²SCAN single point (12 atoms, 600 k-points, spin-polarised): 28 s on 16 vCPUs (AMD EPYC).", "Together these used 22 vCPU-minutes."]}}